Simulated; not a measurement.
{"formula": "La3Rh6Bi5", "space_group": "Pmmn", "property": "plasma frequency and Fermi velocity", "method": {"name": "r²SCAN", "program": "The DFT code and BoltzTraP2 26.3.1", "known_error": "In our tests on 28 metals, its plasma frequencies missed the measured ones by 13% in the median and were mostly too high, most of all in the magnets Fe and FeSn, at 1.7 and 2.6 times the measured."}, "notes": ["BoltzTraP2 interpolated the bands from 2760 irreducible k-points. The sums over the Fermi surface are at 300 K, without spin–orbit coupling. The plasma frequency is Drude's, unscreened. All electrons are taken to have one mean free path λ, which isn't calculated. Correlations that make electrons heavier are left out."], "values": {"plasma_frequency_eV": 2.19, "rms_fermi_velocity_1e5_m_per_s": 2.7, "resistivity_times_mean_free_path_1e-16_ohm_m2": 30.4, "lowest_plasma_frequency_eV": 1.84, "highest_plasma_frequency_eV": 2.76, "resistivity_times_mean_free_path_along_best_axis_1e-16_ohm_m2": 21.2, "resistivity_times_mean_free_path_along_worst_axis_1e-16_ohm_m2": 39.9}, "structure": {"origin_choice": 2, "cell": {"a": 4.376, "b": 13.207, "c": 11.21}, "sites": [["La", "2a", 0.25, 0.25, 0.2654], ["La", "4e", 0.25, 0.5706, 0.2637], ["Rh", "2b", 0.25, 0.75, 0.0126], ["Rh", "2b", 0.25, 0.75, 0.51], ["Rh", "4e", 0.25, 0.0885, 0.9935], ["Rh", "4e", 0.25, 0.5684, 0.6351], ["Bi", "2a", 0.25, 0.25, 0.8426], ["Bi", "4e", 0.25, 0.1182, 0.5155], ["Bi", "4e", 0.25, 0.5869, 0.8711]], "relaxed_in": "r²SCAN", "starting_structure": "a calculated one from the Alexandria database"}, "ground_state": {"method": "r²SCAN", "program": "dft", "energy_above_hull_meV_per_atom": 23, "magnetic_order": "none"}, "notes_on_the_results": {"notes": ["The plasma frequency is 2.76 eV along a, 1.85 along b and 1.84 along c, with a root mean square of 2.19. On their own k-mesh, these sums have 0.58 states per eV and atom at the Fermi level.", "The resistivity times λ is 21.2 × 10⁻¹⁶ Ω m² along a, 37.8 along b and 39.9 along c, with a harmonic mean of 30.4."]}, "run_times": {"this_property": ["r²SCAN single point with band energies, 18 runs (28 atoms, 84 k-points): from 44 s (bands at 32 k-points) to 5.1 min (bands at 460 k-points) on 16 vCPUs (Intel Xeon), summing to 67 min.", "BoltzTraP2, band interpolation and Boltzmann transport, 6 runs (28 atoms): from 2 s (15 bands, 32 irreducible k-points) to 47 s (18 bands, 2,760 irreducible k-points) on 4 vCPUs (AMD EPYC), summing to 68 s.", "Together these used 18 vCPU-hours."]}}